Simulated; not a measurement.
{"step": "CH2C(CH2)CH2O* → CH2C(CH)CH2O* + H*", "face": "Ru(10-15)", "about": "Part of a network of reactions for the thermal atomic layer deposition of Ru on itself. The slab was cut from the crystal at rev-vdW-DF2's lattice (a = 2.711, c = 4.276 Å), and is 7.2 Å thick, with its lowest 50% of atoms held. It has narrow (0001) terraces, between steps of both close-packed sorts. In rev-vdW-DF2's tests of this slab with Cl, CO and an adatom, a finer k-mesh than the energies' moved an energy of adsorption by up to 0.01 eV (0.6%), a wider cell (where the site was the same) by 0.01 eV (0.6%), and more held layers by 0.13 eV (7.0%), where the percentages are of those energies' mean size.", "method": "Plane-wave PAW DFT in our DFT code. rev-vdW-DF2 made the structures and vibrations, from starts that learned potentials proposed, and r²SCAN+rVV10, optB88-vdW and RPBE are single points on those structures. optB88-vdW is close kin to rev-vdW-DF2, so their agreement shows little, and RPBE has no dispersion, so it binds large fragments too weakly. A star marks what is adsorbed. Each fragment is alone in its cell on a clean face, where a film that grows is crowded and rough. Energies are electronic, with no zero-point energy unless they say so. The slab is Ru80, with its lowest 40 atoms held, in a cell of 1.35 nm² by 25 Å, with a dipole correction. Its k-mesh is 2×2 shifted for structures and 3×3 for energies, which are extrapolated from a Gaussian smearing of 0.2 eV. Each energy had a search for lower electronic states. rev-vdW-DF2's also tested for a magnet, and the other methods have spin only where it found one. Wavenumbers are with the slab held still, so by the reduced mass the stretch of a bond to one of its atoms is too low, by up to about half where that atom is much the lighter. Reactants and products are each at their lowest found, and apart, from runs that aren't among those timed here. Atoms count as bonded within 1.22 times the sum of their covalent radii plus 0.1 Å, and hollows of different stacking aren't told apart.", "search": "The learned potential PET-MAD began 18 scans and 40 guesses with the bonds half made, and refined the lowest, which it also tried at 24 other places. Another learned potential climbed from 32 copies of the lowest tops. DFT tried 3 of the lowest paths, and a lower one may exist. Moves between sites and conformers are taken to be faster than the step. One calculator jumped between all these structures, which is the likely cause of any warning on its trajectory's energy.", "known_errors": ["Against 15 barriers of small molecules on Ru, Rh, Ir and NiAl, derived from measurements (three are those of functionals that match molecular beams, one of them RPBE), the mean absolute error was 0.41 eV (46% of the mean size) in rev-vdW-DF2, 0.50 (55%) in r²SCAN+rVV10, 0.35 (39%) in optB88-vdW and 0.16 (18%) in RPBE. On average rev-vdW-DF2 put the 7 from the gas 0.56 eV (77%) too low, the 5 splittings on the surface 0.29 eV (31%) too low and the 3 recombinations 0.28 eV (22%) too high. In rev-vdW-DF2, 29 differences between them of over 0.2 eV (0.87 on average) were 58% off, and 86% had the right sign. So rev-vdW-DF2 missed our pass mark (0.2 eV and 25%, with differences under 50% off and 85% right in sign). RPBE met it. Trends between faces are barely tested. No measured case had a halogen, a precursor or a large ligand, or was on Mo or a silicide.", "A random 162 steps were searched again on PET-MAD alone, about three times as hard and from another seed. In rev-vdW-DF2 its top was over 0.1 eV lower (about 14% of a typical barrier) in 24, and that much higher in 11. Only 10 of the lower ones were converged saddles that lead to the products, and those were at most 0.5 eV lower.", "As a test of the program alone, VASP made r²SCAN+rVV10 single points on the same structures for 1099 steps of smaller fragments without spin. Its barriers differed from our DFT code's by a mean 0.004 eV (0.6% of their mean size), and by at most 0.03."], "outcome": "The top is a saddle that was converged on DFT's forces, with a negative curvature along its mode. DFT relaxations from its two sides gave the structures before and after it. Those could stop at 0.05 eV/Å, so either may be a shelf and no true minimum.", "top_above_the_reactants_eV": {"rev-vdW-DF2": 0.64, "r²SCAN+rVV10": 0.63, "optB88-vdW": 0.78, "RPBE": 1.03, "range": "0.40 eV, 52% of their mean size (0.15 eV without RPBE)"}, "reaction_energy_eV": {"rev-vdW-DF2": -0.07, "r²SCAN+rVV10": -0.15, "optB88-vdW": 0.06, "RPBE": 0.31, "range": "0.46 eV, 312% of their mean size (0.21 eV without RPBE)", "signs": "differ"}, "rates": {"about": "By transition-state theory, at kT/h over the highest in free energy of the top and the two sides, with no tunnelling, diffusion or count of equivalent paths. Where two fragments meet, a constant is per site, and is to be multiplied by both coverages. The adsorbate's atoms vibrate harmonically on a rigid slab, with imaginary modes and those under 50 cm⁻¹ raised to that, which understates the entropy of what is loosely bound.", "°C": [200, 300, 400], "forward": {"rev-vdW-DF2_zero_point_change_to_the_top_eV": -0.22, "rev-vdW-DF2_prefactor_over_the_top_at_300_°C_per_s": "3.4e+12", "log10_rate_constant_per_s": {"rev-vdW-DF2": [7.9, 8.8, 9.4], "r²SCAN+rVV10": [8.1, 8.9, 9.5], "optB88-vdW": [6.4, 7.5, 8.4], "RPBE": [3.8, 5.4, 6.5], "range": [4.3, 3.5, 3.0], "range_without_RPBE": [1.7, 1.4, 1.1]}}, "backward": {"rev-vdW-DF2_zero_point_change_to_the_top_eV": -0.01, "rev-vdW-DF2_prefactor_over_the_top_at_300_°C_per_s": "9.5e+12", "log10_rate_constant_per_s": {"rev-vdW-DF2": [5.5, 6.8, 7.8], "r²SCAN+rVV10": [4.8, 6.3, 7.3], "optB88-vdW": [5.3, 6.7, 7.7], "RPBE": [5.4, 6.7, 7.7], "range": [0.7, 0.5, 0.5], "range_without_RPBE": [0.7, 0.5, 0.5]}}}, "in_rev-vdW-DF2": {"apart": {"CH2C(CH2)CH2O*": "C to 2 Ru; C to 1 Ru (×2); O to 1 Ru", "CH2C(CH)CH2O*": "C to 3 Ru; H to 1 Ru; C to 1 Ru; C to 2 Ru; O to 2 Ru", "H*": "H to 2 Ru"}, "along_the_path": {"before": {"eV_against_the_top_on_the_structures_mesh": -0.36, "parting_C5–H6_Å": 1.15, "bonded": "C to 2 Ru; C to 1 Ru; C to 3 Ru; H to 1 Ru; O to 2 Ru"}, "top": {"eV_against_the_top_on_the_structures_mesh": 0.0, "parting_C5–H6_Å": 1.6, "bonded": "C to 2 Ru; C to 1 Ru; C to 3 Ru; H to 1 Ru (×2); O to 2 Ru"}, "after": {"eV_against_the_top_on_the_structures_mesh": -0.64, "parting_C5–H6_Å": 2.81, "bonded": "C to 2 Ru; C to 1 Ru; C to 3 Ru; H to 3 Ru; H to 1 Ru; O to 2 Ru"}}, "at_the_top": {"bonds_to_the_slab_Å": {"C1–Ru(s)": [2.29, 2.34], "C4–Ru(s)": [2.33], "C5–Ru(s)": [2.1, 2.18, 2.33], "H6–Ru(s)": [1.68], "H7–Ru(s)": [1.97], "O11–Ru(s)": [2.07, 2.2]}, "own_bonds_Å": {"C1–C4": 1.45, "C4–C5": 1.45, "C5–H7": 1.16, "C4–C8": 1.53, "C8–O11": 1.44}, "bader_charge_e": -1.07, "bader_charges_e": {"C1": -0.25, "C4": -0.07, "C5": -0.34, "C8": 0.49, "O11": -0.97}, "work_function_eV": {"clean": 4.87, "with_it": 4.53}, "d_band_centre_of_the_bonded_atoms_when_clean_eV": -1.43, "largest_move_of_a_slab_atom_Å": 0.13, "wavenumbers_cm-1": "842i 122 177 196 234 273 297 378 385 401 435 563 600 635 815 856 909 943 952 992 1141 1175 1251 1284 1318 1358 1426 1787 2318 2720 2893 2949 3025", "structure_Å": "C1 0.00 0.00 1.41; H2 0.57 0.07 2.35; H3 -0.45 -1.01 1.25; C4 -0.94 1.08 1.18; C5 -2.23 0.97 0.51; H6 -2.94 -0.38 1.00; H7 -2.92 1.76 1.00; C8 -0.68 2.37 1.98; H9 -1.47 3.11 1.79; H10 -0.63 2.16 3.06; O11 0.60 2.88 1.56; Ru(s) 1.28 -1.26 -0.10; Ru(s) 0.99 1.45 -0.06; Ru(s) -1.32 1.22 -1.46; Ru(s) -3.34 -0.39 -0.63; Ru(s) -3.69 2.30 -0.73; Ru(s) 0.71 4.11 -0.10"}}, "run_times": ["a search for a fragment's poses with the learned potential PET-MAD (91 atoms): 562 s on 16 vCPUs (AMD EPYC).", "a search for a step's saddles with the learned potential PET-MAD (91 atoms): 868 s on 16 vCPUs (AMD EPYC).", "rev-vdW-DF2 search for a saddle and its ends in our DFT code, with the learned potential PET-MAD choosing the steps, 2 runs (91 atoms): 771 to 976 s each on 16 vCPUs (AMD EPYC, Intel Xeon).", "rev-vdW-DF2 relaxation of a slab in our DFT code (80 atoms): 45 s on 16 vCPUs (AMD EPYC).", "rev-vdW-DF2 single point on a slab in our DFT code, with a search for lower electronic states, 3 runs (80 to 91 atoms): 31 to 452 s each on 16 vCPUs (AMD EPYC).", "r²SCAN+rVV10 single point on a slab in our DFT code, with a search for lower electronic states, 2 runs (80 to 91 atoms): 170 to 272 s each on 16 vCPUs (AMD EPYC).", "optB88-vdW single point on a slab in our DFT code, with a search for lower electronic states, 2 runs (80 to 91 atoms): 45 to 74 s each on 16 vCPUs (AMD EPYC).", "RPBE single point on a slab in our DFT code, with a search for lower electronic states, 2 runs (80 to 91 atoms): 39 to 58 s each on 16 vCPUs (AMD EPYC).", "searches for saddles and their ends with a learned potential, and not DFT (91 atoms): 27 s on one shared H100.", "rev-vdW-DF2 force constants of an adsorbate by finite differences in our DFT code, 2 runs (91 atoms): 625 to 827 s each on 16 vCPUs (AMD EPYC)."]}